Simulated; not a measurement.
{"formula": "MgGa2SiAs4", "space_group": "I-42m", "property": "refractive index and optical absorption", "method": {"name": "r²SCAN by independent particles, moved to HSE06's gap, without excitons, local fields, phonons or spin–orbit coupling", "program": "dft", "known_error": "In our tests on 54 crystals with direct gaps over 1.2 eV, it missed the refractive index measured below the gap by 3% on average, while Abbe numbers were about a quarter too high, and absorption near the edge was often only half the measured."}, "notes": ["The onsets share the error of HSE06's gap. In our tests on 150 semiconductors to which it gave 1 to 4 eV, HSE06 missed the measured gap by 0.3 eV on average, and was up to about 1 eV too narrow in ionic ones.", "The remaining notes are on the crystal's structure and ground state.", "The gap in r²SCAN is typically 20 to 30% too narrow, by our tests."], "caution": "Some of these results are doubtful; see the notes after them.", "values": {"refractive_index_at_long_wavelengths": 3.12, "electronic_permittivity": 9.76, "refractive_index_at_589_nm": 3.63, "refractive_index_at_589_nm_by_polarisation": {"across c": 3.58, "along c": 3.73}, "birefringence_at_long_wavelengths": 0.038, "birefringence_at_589_nm": 0.15, "abbe_number": null, "onset_of_direct_absorption_at_1_per_μm_eV": 1.68, "onset_above_band_gap_eV": 0.12, "onset_of_direct_absorption_at_10_per_μm_eV": 2.61, "direct_absorption_at_589_nm_per_μm": 4.5, "efficiency_of_an_ideal_solar_cell_0.5_μm_thick_by_direct_absorption_percent": 27.0}, "structure": {"cell": {"a": 5.769, "c": 11.111}, "sites": [["Mg", "2a", 0, 0, 0], ["Ga", "4d", 0, 0.5, 0.25], ["Si", "2b", 0, 0, 0.5], ["As", "8i", 0.234, 0.234, 0.3751]], "relaxed_in": "r²SCAN", "starting_structure": "a calculated one from the Alexandria database"}, "ground_state": {"method": "r²SCAN", "program": "dft", "energy_above_hull_meV_per_atom": 14, "magnetic_order": "none"}, "notes_on_the_results": {"notes": ["Every transition is moved up by 0.36 eV, which makes the least direct gap 1.55 eV, as in HSE06. That is also its band gap.", "The transition across r²SCAN's least direct gap, at Γ, is allowed: its Kane energy 2|p|²/m is 3.8 eV, as a mean over polarisations (0.00 across c and 11 along c). Another strong transition lies only 0.10 eV higher, and isn't counted.", "Some polarisation reaches 1 per μm at 1.60 eV, and at 1.69 eV all of them do, a spread of 0.10 eV. By axis, it is first reached at 1.69 eV across c and 1.60 eV along c.", "Up to 9 eV, the mean ε₂, smoothed, has a peak of 19 at 4.7 eV.", "Light of 589 nm lies above the direct gap, so the index there is the real part of a complex one, which we haven't tested and which can change fast with the wavelength. The mean index rises by 0.3743 from 656 to 486 nm, for an Abbe number of 7.0, which doesn't count, since the crystal absorbs at or near those wavelengths.", "Sunlight (AM1.5G) offers 27.2 mA/cm² above the band gap of 1.55 eV, of which a film 500 nm thick on a mirror, with no reflection at its front, absorbs 23.4. With only the radiative loss of a perfect absorber with that gap, a film's efficiency would be 27.0%.", "Spin–orbit coupling, which is left out, narrows the band gap by 0.07 eV, and may move the onsets by as much."]}, "run_times": {"this_property": ["HSE06 single point with band energies (8 atoms, 75 k-points, bands at 2 k-points): 29 s on 16 vCPUs (AMD EPYC).", "r²SCAN single point with independent-particle optics, 2 runs (8 atoms, 5×5×5 k-mesh): 8 s (1 k-point for the optics, 13 empty bands) and 57 s (35 empty bands) on 4 vCPUs (AMD EPYC).", "Together these used 12 vCPU-minutes."]}}